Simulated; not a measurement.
{"formula": "InAlSb2", "space_group": "P-4m2", "property": "point defect", "of": {"defect": "Sb on In's site"}, "method": {"name": "DD-RSH-CAM supercell at one k-point, with the atoms held where r²SCAN+rVV10 left them after a search in PBEsol, and corrected for its size", "program": "Our DFT code for the hybrid's energies, with VASP 6.6.1 for the search and the defect's orbitals, our DFT code for the band gap and the permittivities, and pydefect 0.10.1 for the correction", "known_error": "This sort of defect wasn't checked systematically, but donors' levels deeper than 0.1 eV were 0.4 eV from measured ones on average, and anion vacancies' 0.2 eV. Those checks against measurement, and any on this hybrid's levels in the notes, took its energies from VASP, and weren't repeated with our DFT code's, which are used here."}, "notes": ["Charges from +2 to 0 were calculated, in a supercell of 48 atoms whose images lie 11.8 Å apart. There, at one mean-value k-point, away from Γ, VASP relaxed ten defect structures with PBEsol, and then, with r²SCAN+rVV10, the best at each charge that the defect held. A relaxation stops, often at its first step in the second functional, once it is predicted to gain under 4 meV more in the first or 8 meV in the second, and that gain is counted. One that runs out of steps may have up to 50 meV left. The size correction (after Kumagai and Oba) uses a static permittivity of 13.5 to 13.8 by axis.", "Only the nearest neighbours are listed, so longer bonds may be left out.", "The remaining notes are on the crystal's structure and ground state.", "Without spin–orbit coupling, a narrow gap in r²SCAN+rVV10 of a compound of Sb, Te, Hg or Tl can be too wide as well as too narrow.", "With spin–orbit coupling a gap in r²SCAN+rVV10 is usually too narrow, so it needn't be nearer the real one than the gap without."], "caution": "Some of these results are doubtful; see the notes after them.", "values": {"host_band_gap_eV": 1.34, "stable_charges": [2, 1, 0], "further_charges_may_be_stable": true, "transition_levels": [{"charges": "+2/+1", "above_valence_band_eV": 0.38, "below_conduction_band_eV": 0.97}, {"charges": "+1/0", "above_valence_band_eV": 0.73, "below_conduction_band_eV": 0.62}]}, "structure": {"cell": {"a": 4.476, "c": 6.34}, "sites": [["In", "1a", 0, 0, 0], ["Al", "1c", 0.5, 0.5, 0.5], ["Sb", "2g", 0, 0.5, 0.2669]], "relaxed_in": "r²SCAN+rVV10", "starting_structure": "a calculated one from the Materials Project"}, "ground_state": {"method": "r²SCAN+rVV10", "program": "our DFT code", "energy_above_hull_meV_per_atom": 8, "magnetic_order": "none"}, "notes_on_the_results": {"notes": ["VASP then ran DD-RSH-CAM on three of the defect's structures and on the perfect cell, with the atoms held. Those are the states that were stable in r²SCAN or might become so, and the hybrid hasn't tested any other charge. The valence-band top is the perfect cell's highest level, moved by r²SCAN's step from its k-point to the true top, and the gap of 1.3 eV is DD-RSH-CAM's by our DFT code. These values leave out spin–orbit coupling, which narrows the ground state's gap by 0.22 eV. DD-RSH-CAM's share of exact exchange falls from 100% at short range to 8% at long range, which is the inverse of the crystal's electronic permittivity, and is half way between at 0.4 Å. Our DFT code then ran each of VASP's DD-RSH-CAM supercells again, with its own PAW files, starting from VASP's spins, and sought no other spin. The hybrid's energies and forces, the potentials for its size corrections and the perfect cell's levels are all our DFT code's. VASP's runs give only the shapes and heights of the defect's orbitals, which decide whether a state counts, and the atoms' shares of the spin.", "As the Fermi level rises through the gap, the defect's charge goes from +2 to +1, then 0. (+2/+1) lies 0.38 eV above the valence-band top and 0.97 eV below the conduction-band bottom. (+1/0) lies 0.73 eV above the valence-band top and 0.62 eV below the conduction-band bottom. No negative state was found to be stable in the gap.", "Counting from the valence-band top, the study from r²SCAN+rVV10's energies, in HSE06's gap of 1.3 eV, has (+2/+1) at 0.25 eV; (+1/0) at 0.65 eV. That puts (+2/+1) 1.01 eV and (+1/0) 0.61 eV below HSE06's conduction-band bottom.", "At a charge of +2, it has 4 Sb at 2.85 Å, where In had 4 Sb at 2.81 Å. At a charge of +1, with one unpaired electron and 81% of the atoms' spin on five Sb, it has 4 Sb at 2.89 Å, where In had 4 Sb at 2.81 Å. At a charge of 0, it has 4 Sb at 2.93 Å, where In had 4 Sb at 2.81 Å.", "No run was made at a negative charge, since the search stops where PBEsol shows no level of the defect's own for more electrons, so such a state isn't ruled out.", "The remaining notes are on the crystal's structure and ground state.", "The crystal lies 8 meV per atom above another structure of this formula, one from Alexandria in space group I-42d."]}, "run_times": {"this_property": ["Our DFT code, r²SCAN DFPT permittivity and Born charges with their ground state (4 atoms, 245 k-points, further k-points of its own for the field's response): 38 s on 4 vCPUs (Intel Xeon).", "Our DFT code, RPA@r²SCAN dielectric matrix at one q-point with its ground state (4 atoms, 4 k-points, 1,140 empty bands, 150 eV screening cutoff): 11 s on 16 vCPUs (AMD EPYC).", "Our DFT code, DD-RSH-CAM single point (4 atoms, 108 k-points): 45 s on 16 vCPUs (Intel Xeon).", "Our DFT code, DD-RSH-CAM's screened stand-in single point with band energies (4 atoms, 108 k-points, bands at 2 k-points): 31 s on 16 vCPUs (Intel Xeon).", "Our DFT code, r²SCAN single point, 2 runs (4 atoms): 3 s (294 k-points) and 6 s (72 k-points) on 4 vCPUs.", "Our DFT code, r²SCAN single point with band energies, 3 runs (4 atoms): from 4 s (245 k-points, bands at 4 k-points) to 13 s (72 k-points, bands at 66 k-points) on 4 vCPUs (Intel Xeon), summing to 27 s.", "Our DFT code, HSE06 single point with band energies (4 atoms, 108 k-points, bands at 2 k-points): 17 s on 16 vCPUs (AMD EPYC).", "Our DFT code, r²SCAN DFPT Γ-point phonons, permittivity and Born charges with their ground state (4 atoms, 245 k-points, further k-points of its own for the field's response): 78 s on 4 vCPUs (Intel Xeon Platinum 8488C).", "pydefect, finite-size charge corrections, 11 runs: 2 to 4 s each on 4 vCPUs, summing to 27 s.", "Our DFT code, DD-RSH-CAM single point of a supercell, 4 runs (48 atoms, 1 k-point): from 2.4 min to 4.6 min on 4 vCPUs (Intel Xeon), summing to 14 min.", "Its runs, timed or not, include those on the perfect crystal, and the semilocal search for the defect's structures."]}}